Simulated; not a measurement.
{"formula": "BaPdGaSn", "space_group": "R3m", "property": "plasma frequency and Fermi velocity", "method": {"name": "r²SCAN", "program": "The DFT code and BoltzTraP2 26.3.1", "known_error": "In our tests on 28 metals, its plasma frequencies missed the measured ones by 13% in the median and were mostly too high, most of all in the magnets Fe and FeSn, at 1.7 and 2.6 times the measured."}, "notes": ["BoltzTraP2 interpolated the bands from 213 irreducible k-points. The sums over the Fermi surface are at 300 K, without spin–orbit coupling. The plasma frequency is Drude's, unscreened. All electrons are taken to have one mean free path λ, which isn't calculated. Correlations that make electrons heavier are left out."], "values": {"plasma_frequency_eV": 4.18, "rms_fermi_velocity_1e5_m_per_s": 5.81, "resistivity_times_mean_free_path_1e-16_ohm_m2": 18.3, "lowest_plasma_frequency_eV": 2.94, "highest_plasma_frequency_eV": 4.68, "resistivity_times_mean_free_path_along_best_axis_1e-16_ohm_m2": 15.3, "resistivity_times_mean_free_path_along_worst_axis_1e-16_ohm_m2": 29.8}, "structure": {"cell": {"a": 4.458, "c": 18.761}, "sites": [["Ba", "3a", 0, 0, 0], ["Pd", "3a", 0, 0, 0.188], ["Ga", "3a", 0, 0, 0.5448], ["Sn", "3a", 0, 0, 0.799]], "relaxed_in": "r²SCAN", "starting_structure": "a calculated one from the Alexandria database"}, "ground_state": {"method": "r²SCAN", "program": "dft", "energy_above_hull_meV_per_atom": 76, "magnetic_order": "none"}, "notes_on_the_results": {"notes": ["The plasma frequency is 4.68 eV in the ab plane and 2.94 along c, with a root mean square of 4.18. On their own k-mesh, these sums have 0.53 states per eV and atom at the Fermi level.", "The resistivity times λ is 15.3 × 10⁻¹⁶ Ω m² in the ab plane and 29.8 along c, with a harmonic mean of 18.3."]}, "run_times": {"this_property": ["r²SCAN single point with band energies, 3 runs (4 atoms, 500 k-points): from 18 s (bands at 320 k-points) to 22 s (bands at 213 k-points) on 4 vCPUs (AMD EPYC), summing to 60 s.", "BoltzTraP2, band interpolation and Boltzmann transport, 2 runs (4 atoms, 3 bands): 8 s (213 irreducible k-points) and 9 s (98 irreducible k-points) on 4 vCPUs (Intel Xeon).", "Together these used 5.1 vCPU-minutes."]}}